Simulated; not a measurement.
{"formula": "PdPt3Zn4", "space_group": "I4/mmm", "property": "optical response and colour of a metal", "method": {"name": "r²SCAN", "program": "dft", "known_error": "In our tests on 21 metals, its reflectance near 633 nm missed the measured one by 4 percentage points in the median, but by 19 to 28 in copper, TiN and AuAl₂, and in an earlier test by 38 in VN."}, "notes": ["The spectrum is that of independent particles, without local fields or spin–orbit coupling. The free electrons' damping isn't calculated, but taken as 0.1 eV. The transitions between bands are smeared by 0.1 eV, and their lifetimes, which would smooth peaks and dips, are left out.", "A reflectance is a flat surface's at normal incidence, and the colour is that of its mirror reflection in daylight. They and ε are means over polarisations. The film is free-standing and has that mean ε, and the sunlight is AM1.5G. The sphere is far smaller than the wavelength, and a value for a range is a mean over photon energy.", "The lowest plasmon is taken as the first energy at which ε₁ rises through zero with an ε₂ under 2, or under 5 if that zero is sharp. The strongest peak of energy loss can lie far higher. Over 8 eV ε₁ often grazes zero, so the plasmon can be many eV wide, and another zero could have counted. Its energy hasn't been tested against measurement."], "structure": {"cell": {"a": 4.05, "c": 13.739}, "sites": [["Pd", "2a", 0, 0, 0], ["Pt", "2b", 0, 0, 0.5], ["Pt", "4e", 0, 0, 0.2494], ["Zn", "8g", 0, 0.5, 0.1246]], "relaxed_in": "r²SCAN", "starting_structure": "a guess, made by putting other elements into another crystal's structure, and relaxing or resizing it with learned potentials"}, "values": {"unscreened_plasma_energy_of_free_electrons_eV": 7.18, "least_unscreened_plasma_energy_over_polarisations_eV": 6.24, "polarisation_of_plasmon_and_onset": "along c", "lowest_plasmon_eV": 16.14, "interband_onset_eV": null, "reflectance_percent": {"450 nm": 51, "550 nm": 57, "633 nm": 60, "650 nm": 61}, "permittivity_at_633_nm": {"ε1": -5.8, "ε2": 14}, "interband_ε2": {"0.5 eV": 24, "0.75 eV": 17, "1 eV": 15, "1.25 eV": 13, "1.5 eV": 13, "2 eV": 13, "3 eV": 9.8, "5 eV": 6.7}, "plasmonic_quality_−ε1/ε2_at_633_nm": 0.41, "colour_CIELAB": {"L*": 80, "a*": 0, "b*": 6, "C*": 6}, "sunlight_absorbed_by_an_opaque_piece_percent": 34, "daylight_through_a_10_nm_film_percent": 32, "width_of_hyperbolic_range_eV": 0.0, "absorption_of_a_small_sphere_in_water_um2_per_um3": {"400 to 700 nm": 21, "700 to 1350 nm": 5.6}, "mean_interband_ε2_from_800_to_2500_nm": 15}, "ground_state": {"method": "r²SCAN", "program": "dft", "energy_above_hull_meV_per_atom": 1, "magnetic_order": "none"}, "notes_on_the_results": {"notes": ["The free electrons' plasma energy is 7.18 eV (6.2 across c and 8.8 along c). The plasmon is given for light polarised along c, where the crystal conducts best. That polarisation's ε₁ first rises through zero at 4.63 eV, but with an ε₂ of 5.5 that is too damped to count as a plasmon. The lowest zero that is sharp, or has little loss, is the plasmon at 16.14 eV.", "For light polarised along c, the ε₂ of the transitions between bands is already over 1 at 0.3 eV, the lowest energy that is looked at, so no onset is given. A clear window, in which it stays under 1 just above the plasmon, is looked for only where the plasmon lies under 5 eV.", "At 633 nm, by axis, ε is −1.5 + 16i across c and −14 + 9.6i along c. Depending on the polarisation, it reflects 52% across c and 77% along c, a contrast of 25 points.", "The absorption of a small sphere of it in water has no strong, clear peak between 0.5 and 5 eV, but rises to 55 μm² per μm³ by 5 eV. The sphere's plasmon needs ε₁ near −3.5 and a small ε₂.", "From 4.08 eV to 4.63 eV, ε₁ is negative for one polarisation and positive for another, and that is the widest of several such stretches. But to count as hyperbolic it has to be larger in size than ε₂ in both, and no such range is 0.05 eV wide. Within that stretch it comes nearest at 4.45 eV, where ε is 0.81 + 7.1i across c and −0.63 + 5.4i along c."]}, "run_times": {"this_property": ["r²SCAN single point with independent-particle optics (8 atoms, 512 k-points, 118 bands, k·p interpolation between the k-points): 1.8 min on 4 vCPUs (AMD EPYC)."]}}